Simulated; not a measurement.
{"series": "addition to dangling bonds, as the cover of the other sites changes (reaction: GeH₂(g) → GeH₂*; crystal: Si; face: (001)-2×1; at the two atoms of one dimer (bare Si and bare Si))", "what_changes": "the cover of the other sites", "about": "These values are gathered from the members' own records, and the series may have further members that aren't given here. A pair of members is compared in the methods that have both. The methods disagree on it if two put it in opposite orders, each by more than any stated margin, and it's otherwise too close to tell if one is within that margin. Signs are counted likewise. A percentage is null where the mean size is within the margin. Agreement between methods doesn't show that they're right.", "quantities": [{"quantity": "the reaction energy, in eV", "methods_and_checks": [{"for": ["H"], "about": "Plane-wave PAW DFT on slabs in the DFT code, with no zero-point terms. A learned potential proposed the structures, r²SCAN+rVV10 converged them, and any other method is a single point on those. This sort of step missed our check against measurements. Against the measured activation energy of acetylene's sticking on Si(001), with zero-point terms added and the lowest of our mechanisms, r²SCAN+rVV10 was 0.50 eV too low (311% of its size). On the same structures the error was 0.48 eV (302%) in HSE06-D3(BJ), 0.41 eV (255%) in rev-vdW-DF2, 0.01 eV (6%) in RPBE. An apparent activation energy of sticking is only a rough measure of the saddle's energy from the gas. RPBE has no dispersion term, so can put a state that dispersion binds, as it does a large adsorbed molecule, far too high. The methods' agreement is therefore also counted without it. A value “on a cluster” is a hybrid's on the slab, corrected to the named method on a cluster that is cut from it, and so isn't independent of that hybrid's."}, {"for": ["none"], "about": "Plane-wave PAW DFT on slabs in the DFT code, with no zero-point terms. A learned potential proposed the structures, r²SCAN+rVV10 converged them, and any other method is a single point on those. This sort of step missed our check against measurements. Against the measured activation energy of acetylene's sticking on Si(001), with zero-point terms added and the lowest of our mechanisms, r²SCAN+rVV10 was 0.50 eV too low (311% of its size). On the same structures the error was 0.48 eV (302%) in HSE06-D3(BJ), 0.41 eV (255%) in rev-vdW-DF2, 0.01 eV (6%) in RPBE. An apparent activation energy of sticking is only a rough measure of the saddle's energy from the gas. RPBE has no dispersion term, so can put a state that dispersion binds, as it does a large adsorbed molecule, far too high. The methods' agreement is therefore also counted without it."}], "members": [{"member": "H", "r²SCAN+rVV10": -3.23, "CCSD(T) on a cluster": -2.99, "HSE06-D3(BJ)": -3.18, "rev-vdW-DF2": -2.78, "RPBE": -2.4, "ωB97M-V on a cluster": -2.91}, {"member": "none", "r²SCAN+rVV10": -3.11, "HSE06-D3(BJ)": -3.03, "rev-vdW-DF2": -2.65, "RPBE": -2.27}], "agreement": {"margin": 0.03, "all methods but CCSD(T) on a cluster and RPBE and ωB97M-V on a cluster": {"on_each_member's_sign": {"agree": 2, "disagree": 0}, "on_each_pair's_order": {"agree": 1, "disagree": 0}}, "all methods": {"on_each_member's_sign": {"agree": 2, "disagree": 0}, "on_each_pair's_order": {"agree": 1, "disagree": 0}}, "HSE06-D3(BJ) against r²SCAN+rVV10": {"on_each_member's_sign": {"agree": 2, "disagree": 0}, "on_each_pair's_order": {"agree": 1, "disagree": 0}, "mean_difference": 0.065, "mean_absolute_difference_as_percent_of_the_mean_size": 2.1, "mean_absolute_difference_in_changes_between_members_as_percent_of_their_mean_size": 25.0}, "rev-vdW-DF2 against r²SCAN+rVV10": {"on_each_member's_sign": {"agree": 2, "disagree": 0}, "on_each_pair's_order": {"agree": 1, "disagree": 0}, "mean_difference": 0.455, "mean_absolute_difference_as_percent_of_the_mean_size": 14.4, "mean_absolute_difference_in_changes_between_members_as_percent_of_their_mean_size": 8.3}, "RPBE against r²SCAN+rVV10": {"on_each_member's_sign": {"agree": 2, "disagree": 0}, "on_each_pair's_order": {"agree": 1, "disagree": 0}, "mean_difference": 0.835, "mean_absolute_difference_as_percent_of_the_mean_size": 26.3, "mean_absolute_difference_in_changes_between_members_as_percent_of_their_mean_size": 8.3}}}]}